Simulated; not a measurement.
{"formula": "Rb3VTe2Se2", "space_group": "Fmm2", "property": "Bader charges", "method": {"name": "r²SCAN+rVV10, with Bader's analysis of the density", "program": "our DFT code", "known_error": "In our tests on over 100 crystals, our DFT code's and VASP's mean charges of an element differed by 0.01 e in the median, and by about 0.3 e at most, in perchlorates, where our DFT code's match a calculation with all the electrons."}, "notes": ["A Bader charge is not an oxidation state: in a salt it's usually smaller, and in an alloy it also counts how the atoms share the space.", "Our own script averages the atoms' charges, and gives any maximum of the density on a bond between two like atoms of a non-metal or metalloid to those atoms.", "The values leave out spin–orbit coupling.", "The remaining notes are on the crystal's structure and ground state.", "Without spin–orbit coupling, a narrow gap in r²SCAN+rVV10 of a compound of Sb, Te, Hg or Tl can be too wide as well as too narrow."], "structure": {"cell": {"a": 10.844, "b": 12.788, "c": 8.684}, "sites": [["Rb", "4a", 0, 0, 0], ["Rb", "8b", 0.25, 0.25, 0.0983], ["V", "4a", 0, 0, 0.5173], ["Te", "8c", 0, 0.164, 0.3527], ["Se", "8d", 0.1697, 0, 0.6672]], "relaxed_in": "r²SCAN+rVV10", "starting_structure": "a calculated one from the Open Quantum Materials Database"}, "values": {"mean_charges_e": {"Rb": 0.79, "V": 1.35, "Te": -0.96, "Se": -0.91}, "mean_basin_volumes_Å3": {"Rb": 30.3, "V": 11.9, "Te": 55.0, "Se": 44.1}}, "ground_state": {"method": "r²SCAN+rVV10", "program": "our DFT code", "energy_above_hull_meV_per_atom": 58, "magnetic_order": "none"}, "run_times": {"this_property": ["Our DFT code, r²SCAN+rVV10 single point with Bader charges (8 atoms, 144 k-points): 72 s on 4 vCPUs (Intel Xeon)."]}}